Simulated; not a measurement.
{"formula": "CaCe2S2F4", "space_group": "I4/mmm", "property": "band gap", "method": {"name": "HSE06, without phonons or spin–orbit coupling", "program": "dft", "known_error": "We have no test on such magnets, and in our tests on 44 magnetic insulators of 3d metals HSE06 missed the measured gap by 0.7 eV on average."}, "notes": ["Coordinates of k are in the reciprocal axes of the conventional cell.", "The remaining notes are on the crystal's structure and ground state.", "r²SCAN leaves the 4f electron of trivalent Ce at the Fermi level, which can make an insulator a metal. A partly filled 4f shell has several states in r²SCAN, and a calculation can end in one that is up to 0.1 eV per atom above the lowest.", "r²SCAN can choose the wrong magnetic order, or give one to a crystal that really has none."], "caution": "The crystal's structure or ground state is in some doubt; see the notes after the results.", "structure": {"cell": {"a": 3.951, "c": 19.407}, "sites": [["Ca", "2a", 0, 0, 0], ["Ce", "4e", 0, 0, 0.3478], ["S", "4e", 0, 0, 0.1961], ["F", "8g", 0, 0.5, 0.0681]], "relaxed_in": "r²SCAN", "starting_structure": "a calculated one, made by putting other elements into a structure from the Materials Project or the Crystallography Open Database and relaxing it with the learned potential PET-OMat"}, "values": {"band_gap_eV": 2.19, "gap_type": "direct", "valence_top_at": "zone-boundary point k = (0, 0, 1)", "conduction_bottom_at": "zone-boundary point k = (0, 0, 1)", "least_direct_gap_eV": 2.19}, "ground_state": {"method": "r²SCAN", "program": "dft", "energy_above_hull_meV_per_atom": 0, "band_gap_eV": 0.27, "magnetic_order": "ferromagnetic", "kind_of_order_is_decided_in_this_method": false}, "notes_on_the_results": {"notes": ["Both edges belong to the majority spin.", "The remaining notes are on the crystal's structure and ground state.", "The magnetic order is undecided, since the lowest states are too close to rank with confidence.", "The gap depends on the order: in r²SCAN and on the same k-points, another state, with opposed spins and no net moment, has a gap that is 0.12 eV wider.", "A distortion to a lower symmetry strains the crystal by up to 0.2%, which is averaged out in the structure that is given."]}, "run_times": {"this_property": ["HSE06 single point with band energies (9 atoms, 64 k-points, bands at 1 k-point, spin-polarised): 94 s on 16 vCPUs (Intel Xeon)."]}}